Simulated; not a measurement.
{"step": "Si• + H₂O → Si–OH + H", "site": "a dangling bond on Si, backed by three Si (a model of the Pb1 centre)", "place": "1.0 Å into the Si from interface 2, Si(001) under Si₄O₅N₂", "stack": "Si₄O₅N₂ on Si(001)", "series": ["a molecule that passivates one dangling bond and frees an H atom (at H122, a dangling bond on Si, backed by three Si (a model of the Pb1 centre)) in a stack of Si₄O₅N₂ on Si(001), by the molecule", "the step X• + H₂O → X–OH + H (X is the site's own atom), at the dangling bonds in a stack of Si₄O₅N₂ on Si(001)"], "model": "The clean cell has 236 atoms and is 11.5 × 11.5 Å in the plane. It repeats 18 Å of Si and 11 Å of amorphous Si₄O₅N₂, with no vacuum. In the plane the Si has r²SCAN's lattice constant (a = 5.444 Å). The film is one small, fully bonded network of about 2.4 g/cm³, which stands in for the glass. The channel's atoms with one, two and three bonds to O or N number 4, 4 and 1 at interface 1, and 4, 5 and 3 at interface 2. The cell is one of 48 networks that were annealed by switching bonds under a model of springs, with six H atoms on chosen sorts of site. The learned potential PET-MAD relaxed the lowest, and r²SCAN chose among eight for a low energy, a clean gap, a small field in the channel and a usual density. The cell was aged until 47 anneals and pushes with PET-MAD proposed nothing that r²SCAN put 0.01 eV lower. r²SCAN then relaxed its atoms and its period. A real interface has many local structures, and this is only one.", "method": "Plane-wave PAW DFT in our DFT code, with waves that fade out about a cutoff of 510 eV and end at 561, the one k-point (¼, ¼, ¼) and 0.01 eV of Gaussian smearing. A model of springs sketched routes for this step, with its possible partners and the sides from which they meet. PET-MAD and another learned potential followed those, and proposed 8 routes. The meta-GGA r²SCAN took a single point at each one's top, and relaxed the ends of each, with all atoms free in a fixed lattice. It ran a climbing-image nudged elastic band of five inner images on 3 of them, and the one with about the lowest top is given, with a preference for the named bonds and for low ends. The screened hybrid HSE06 then relaxed that route's ends and band again. The values in the double range-separated hybrid HISS and the long-range corrected hybrid LC-ωPBE are single points on HSE06's structures. The values in r²SCAN+rVV10 and the GGA RPBE are single points on r²SCAN's structures. The periodic images of each stage's fitted dipole are removed by this study's own model of layered dielectrics. Every functional's start, top and end were solved with a search for lower electronic states. This is one step at one site of one model, and another mechanism can be lower. The energies have no vibrations, tunnelling or temperature.", "known_errors": "Against 10 measured activation energies of H₂'s reaction with dangling bonds and of the H's loss, with zero-point terms, HSE06 was 0.35 eV off on average (16% of their size). That missed our marks, but beat predicting no change between like cases. The others' mean misses were: HISS 0.36 eV (17%), r²SCAN 0.39 eV (18%). At the Si and Ge of a channel, its barriers counted from H₂ in the gas were on average 0.33 eV too low (21%), and its energies to free an H atom 0.48 eV too high (18%). Some of the measured barriers count from H₂ dissolved in the oxide, which could move that first error by 0.1 eV (6%) either way. Those are all in Si, SiGe, SiC or SiO₂, and no other material's, passivant's or step's energy was checked. In 162 cases drawn at random, a wider search from another seed found a top over 0.1 eV lower in r²SCAN for 11, by up to 1.05 eV (65% of its barrier). In 124 cases, VASP's r²SCAN barrier on the same structures differed by 0.01 eV on average (0.9%). A site alone was relaxed once from the clean stack's structure, with no search for lower forms. ", "notes": ["In HSE06 and r²SCAN the step between the relaxed ends differs from its name, as Si2–O237 is bonded at both ends.", "In HSE06 and r²SCAN the H that is given off ends bonded to Si4 and Si10, and not as a free atom.", "In HSE06, HISS, LC-ωPBE, r²SCAN, r²SCAN+rVV10 and RPBE the start has an electron in the stack's own bands, or on atoms further from the site. Its energy then may depend on this thin cell, so no barrier or reaction energy uses it."], "conventions": "The reaction energy is the end's less the start's. Each is this route's own local minimum, with the reactants or the products side by side, and their lowest form can lie well under it. Atoms keep their numbers in the clean stack, but for added ones and the site's own H, which follow those, and z runs across the layers. Each near atom is given in one periodic image, so a bond may cross the cell's edge. An IAO charge is an atom's charge in our DFT code's intrinsic atomic orbitals.", "bonds_in_HSE06": {"broken": ["O237–H239"], "formed": ["Si4–H239", "Si10–H239"]}, "reverse_barrier_eV": {"HSE06": 0.47, "HISS": 0.56, "LC-ωPBE": 0.51, "r²SCAN": 0.53, "r²SCAN+rVV10": 0.5, "RPBE": 0.39}, "eV over the neutral dangling bond alone and H₂O in the gas": {"top": {"HSE06": 1.28, "HISS": 1.34, "LC-ωPBE": 1.35, "r²SCAN": 1.07, "r²SCAN+rVV10": 0.86, "RPBE": 1.68}, "end": {"HSE06": 0.81, "HISS": 0.78, "LC-ωPBE": 0.84, "r²SCAN": 0.54, "r²SCAN+rVV10": 0.36, "RPBE": 1.29}}, "paths": {"HSE06": {"distance_along_it_angstrom": [0.0, 0.74, 1.64, 2.33, 2.88, 3.39, 3.87], "uncorrected_energy_eV": [0.0, 0.04, 0.19, 1.12, 0.8, 0.71, 0.65], "lengths_angstrom": {"Si2–O237": [1.78, 1.79, 1.79, 1.7, 1.63, 1.64, 1.64], "Si4–H239": [3.64, 3.21, 2.6, 1.9, 1.54, 1.61, 1.77], "Si10–H239": [3.21, 3.11, 2.8, 2.48, 2.26, 1.87, 1.61], "O237–H239": [1.0, 0.97, 0.97, 1.28, 1.92, 2.2, 2.24]}}, "r²SCAN": {"distance_along_it_angstrom": [0.0, 0.62, 1.19, 1.81, 2.4, 2.92, 3.42], "uncorrected_energy_eV": [0.0, 0.02, 0.06, 0.32, 1.07, 0.6, 0.54], "lengths_angstrom": {"Si2–O237": [1.78, 1.79, 1.78, 1.81, 1.71, 1.65, 1.64], "Si4–H239": [3.55, 3.22, 2.81, 2.46, 2.07, 1.74, 1.75], "Si10–H239": [3.17, 3.12, 2.97, 2.52, 1.92, 1.63, 1.61], "O237–H239": [1.0, 0.97, 0.97, 0.97, 1.32, 1.95, 2.21]}}}, "hydrogen's_vibrations_in_r²SCAN": {"moving_atoms_with_all_others_held": ["H239"], "harmonic_modes_per_cm": {"start": [700, 1378, 2952], "top": ["1328i", 717, 919], "end": [571, 1072, 1449]}, "zero_point_energy_to_add_eV": {"barrier": {"H": -0.21, "D": -0.149}, "reverse_barrier": {"H": -0.09, "D": -0.064}, "reaction_energy": {"H": -0.12, "D": -0.085}}}, "rates": {"about": "Estimates as (kT/h) exp(−barrier/kT), with any zero-point term above, and with no entropy or tunnelling. They are for atoms that already lie as at that end, so the supply of a reactant isn't in them. A barrier under 0.15 eV has none, nor has a path with no top between its ends, or an end that is held or that lies over a dip. The isotope ratio is from the harmonic partition functions of the modes above. An error of 0.1 eV is a factor of 18 at 125 °C, and of 6 at 400 °C.", "reverse at 125 °C": {"log10_per_second": {"HSE06": 8.1, "HISS": 7.0, "LC-ωPBE": 7.6, "r²SCAN": 7.3, "r²SCAN+rVV10": 7.7, "RPBE": 9.1}, "spread_in_decades": 2.1, "rate_over_that_with_D_for_every_moving_H": 2.2}, "reverse at 400 °C": {"log10_per_second": {"HSE06": 10.3, "HISS": 9.6, "LC-ωPBE": 10.0, "r²SCAN": 9.9, "r²SCAN+rVV10": 10.1, "RPBE": 10.9}, "spread_in_decades": 1.3, "rate_over_that_with_D_for_every_moving_H": 1.7}}, "electrons_in_HSE06": {"gap of Si, eV": 1.13, "start": {"iao_charges": {"O237": -0.66, "H238": 0.39, "H239": 0.4, "Si2": 0.32}, "hirshfeld_spins": {"Si27": 0.02, "Si1": 0.02, "Si2": 0.02, "Si20": 0.02}}, "top": {"iao_charges": {"O237": -0.69, "H238": 0.38, "H239": 0.16, "Si2": 0.37}, "hirshfeld_spins": {"Si4": 0.23, "H239": 0.2, "O237": 0.13, "Si10": 0.09}, "localised orbitals over the valence edge of Si": [{"eV": 0.54, "spin": "up", "filling": 1.0, "largest_shares": {"H239": 0.23, "Si4": 0.13, "Si10": 0.13, "O237": 0.08}}]}, "end": {"iao_charges": {"O237": -0.82, "H238": 0.38, "H239": -0.06, "Si2": 0.43}, "hirshfeld_spins": {"Si4": 0.19, "Si10": 0.14, "H239": 0.1, "Si2": 0.09}, "localised orbitals over the valence edge of Si": [{"eV": 0.78, "spin": "up", "filling": 1.0, "largest_shares": {"Si4": 0.15, "Si10": 0.12, "H239": 0.12, "Si2": 0.09}}]}}, "ends_in_HSE06": {"start": [{"atom": "O237", "bonds_angstrom": {"H239": 1.002, "H238": 1.012, "Si2": 1.776}, "bond_angles_degrees": [107.1, 111.1, 123.9]}, {"atom": "H238", "bonds_angstrom": {"O237": 1.012}}, {"atom": "H239", "bonds_angstrom": {"O237": 1.002}}, {"atom": "Si2", "bonds_angstrom": {"O237": 1.776, "Si10": 2.312, "Si3": 2.328, "Si11": 2.333}, "bond_angles_degrees": [94.8, 100.0, 108.2, 114.1, 117.6, 120.1]}], "end": [{"atom": "O237", "bonds_angstrom": {"H238": 0.961, "Si2": 1.639}, "bond_angles_degrees": [120.3]}, {"atom": "H238", "bonds_angstrom": {"O237": 0.961}}, {"atom": "H239", "bonds_angstrom": {"Si10": 1.61, "Si4": 1.766}, "bond_angles_degrees": [88.4]}, {"atom": "Si2", "bonds_angstrom": {"O237": 1.639, "Si11": 2.298, "Si3": 2.336, "Si10": 2.356}, "bond_angles_degrees": [100.6, 104.7, 109.0, 109.8, 114.5, 116.9]}]}, "near_atoms_in_HSE06_angstrom": {"start": {"H239": [-1.03, -1.42, -0.13], "O237": [-0.04, -1.32, -0.22], "Si4": [0.13, 1.8, 1.12], "H238": [0.28, -1.59, -1.14], "Si2": [0.69, -1.91, 1.29], "O219": [-1.31, 1.75, 0.29], "O230": [1.57, 1.72, 0.31], "Si10": [0.13, -0.04, 2.53], "O195": [1.74, 0.37, -2.29], "O214": [-1.89, -1.23, -2.35], "O233": [-2.39, -2.18, -0.02], "O208": [0.63, -1.94, -2.57], "O232": [3.06, -1.15, -0.7], "Si166": [0.99, -0.53, -3.38], "Si3": [2.93, -1.99, 0.65], "Si184": [3.22, 0.08, -1.73], "Si172": [-2.37, -2.59, -1.61], "N138": [-0.34, 0.42, -3.82], "Si19": [-1.95, -0.08, 3.54], "N133": [-1.21, -3.8, -1.94], "Si8": [-3.81, -2.08, 0.93], "Si11": [0.07, -4.04, 2.02], "Si159": [0.14, -3.49, -2.95], "O120": [3.99, -1.42, 1.73], "O121": [3.44, -3.51, 0.58], "Si23": [1.95, -3.96, 3.49]}, "top, those over 0.1 Å from the start": {"H239": [0.0, 0.0, 0.0], "Si4": [0.09, 1.64, 0.94], "H238": [0.39, -1.5, -1.14], "Si2": [0.63, -1.96, 1.19], "O219": [-1.47, 1.89, 0.33], "O230": [1.66, 1.79, 0.33], "O214": [-1.86, -1.16, -2.24], "O233": [-2.4, -2.27, 0.11], "Si172": [-2.3, -2.53, -1.48]}, "end, those over 0.1 Å from the start": {"H239": [-0.09, 0.12, 0.82], "O237": [0.03, -1.8, -0.34], "H238": [0.62, -1.66, -1.09], "Si2": [0.64, -2.07, 1.15], "O219": [-1.37, 1.9, 0.36], "Si10": [0.08, -0.15, 2.4], "O214": [-1.84, -1.11, -2.19], "O233": [-2.4, -2.29, 0.15], "O208": [0.63, -1.97, -2.81], "Si172": [-2.24, -2.5, -1.45]}}, "other_routes_in_r²SCAN": ["Its top lies 0.41 eV over the given one's, and in it Si4–O237 also breaks.", "Its start relaxed to quite another structure.", "Its top lies 0.19 eV over the given one's, and in it Si2–O237 doesn't change as named.", "Its start relaxed to quite another structure."], "run_times": ["r²SCAN relaxation in our DFT code (236 atoms): 60 s on 16 vCPUs (AMD EPYC).", "r²SCAN single point with a search for lower states in our DFT code, 5 runs (235 to 238 atoms): 93 to 593 s each on 16 vCPUs (AMD EPYC, Intel Xeon).", "sketches of the reaction's routes from a model of springs: 6 s on 2 vCPUs (AMD EPYC).", "searches for saddles and their ends with a learned potential, and not DFT (238 atoms): 114 s on one shared H100.", "r²SCAN single point in our DFT code, 8 runs (238 atoms): 48 to 204 s each on 16 vCPUs (AMD EPYC, Intel Xeon).", "r²SCAN relaxation of a reaction's end in our DFT code, 17 runs (235 to 238 atoms): 110 to 443 s each on 16 vCPUs (AMD EPYC, Intel Xeon).", "search of the reaction's routes with the learned potential PET-MAD (238 atoms): 852 s on 16 vCPUs (Intel Xeon).", "r²SCAN elastic band in our DFT code, 3 runs (238 atoms): 1,500 to 2,918 s each on 16 vCPUs (AMD EPYC, Intel Xeon).", "HSE06 relaxation in our DFT code (236 atoms): 245 s on 16 vCPUs (AMD EPYC).", "HSE06 single point with a search for lower states in our DFT code, 2 runs (235 to 236 atoms): 26 to 29 s each on one H200.", "HSE06 relaxation of a reaction's end in our DFT code (238 atoms): 21 s on one H100.", "HSE06 relaxation of a reaction's end in our DFT code (238 atoms): 1,572 s on 16 vCPUs (Intel Xeon Platinum 8259CL).", "HSE06 elastic band in our DFT code (238 atoms): 234 s on one H100.", "HSE06 single point with a search for lower states in our DFT code, 3 runs (238 atoms): 33 to 34 s each on one H100.", "HSE06 relaxation of a reaction's end in our DFT code (235 atoms): 20 s on one H200.", "HISS single point with a search for lower states in our DFT code, 3 runs (238 atoms): 44 to 45 s each on one H100.", "HISS single point with a search for lower states in our DFT code, 2 runs (235 to 236 atoms): 48 to 52 s each on one H200.", "RPBE single point with a search for lower states in our DFT code, 5 runs (235 to 238 atoms): 75 to 312 s each on 16 vCPUs (AMD EPYC, Intel Xeon).", "r²SCAN+rVV10 single point with a search for lower states in our DFT code, 5 runs (235 to 238 atoms): 159 to 564 s each on 16 vCPUs (Intel Xeon).", "LC-ωPBE single point with a search for lower states in our DFT code, 4 runs (236 to 238 atoms): 66 to 86 s each on one H100.", "LC-ωPBE single point with a search for lower states in our DFT code (235 atoms): 58 s on one H200.", "r²SCAN displacements of hydrogen in our DFT code, 3 runs (238 atoms): 923 to 1,156 s each on 16 vCPUs (Intel Xeon)."]}